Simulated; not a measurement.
{"formula": "Hf2Ti5In5", "space_group": "C2/m", "property": "electric field gradients and quadrupole couplings", "method": {"name": "r²SCAN", "program": "dft", "known_error": "In our tests on 74 crystals, none a known magnet or with a U, 83 quadrupole couplings lay typically 10% from the measured ones, but small ones can be far off, and in four salts with nearly degenerate d orbitals Fe's Mössbauer splittings were mostly 1.6 to 3 times too large."}, "notes": ["The gradients are for atoms at rest. Vzz is the tensor's principal value of largest size. A coupling is the size of eQVzz/h, for the isotope's tabulated quadrupole moment Q (Stone, IAEA, INDC(NDS)-0833, 2021). A site's number counts its element's sites in the structure's order.", "Spin–orbit coupling is left out, which can move the gradients at and beside Hf and In. In our tests it moved some heavy elements' by next to nothing, and Bi's in Bi₂Se₃ by over half.", "The gradients are those of the magnetic state, whose order, uneven filling of the orbitals or slight distortion can give a site a gradient or an asymmetry that the structure's symmetry forbids. Where it makes a site's atoms differ, the largest is given. An NQR line leaves out the hyperfine field of that order, which would split it.", "The remaining notes are on the crystal's structure and ground state.", "r²SCAN can give a metal moments that are too large, or that the real one lacks, and can choose the wrong order."], "caution": "Some of these results are doubtful; see the notes after them.", "values": {"sites": {"Hf": {"Vzz_1e21_V_per_m2": -9.66, "asymmetry": 0.12, "isotope": "177Hf", "quadrupole_coupling_size_MHz": 787, "highest_NQR_line_MHz": 169}, "Ti1": {"Vzz_1e21_V_per_m2": 4.04, "asymmetry": 0.89, "isotope": "49Ti", "quadrupole_coupling_size_MHz": 24.1, "highest_NQR_line_MHz": 4.72}, "Ti2": {"Vzz_1e21_V_per_m2": 2.12, "asymmetry": 0.97, "isotope": "49Ti", "quadrupole_coupling_size_MHz": 12.6, "highest_NQR_line_MHz": 2.43}, "Ti3": {"Vzz_1e21_V_per_m2": -0.47, "asymmetry": 0.42, "isotope": "49Ti", "quadrupole_coupling_size_MHz": 2.84, "highest_NQR_line_MHz": 0.597}, "In1": {"Vzz_1e21_V_per_m2": 9.9, "asymmetry": 0.05, "Vzz_axis": "at 71° to its shortest bond (to Hf)", "isotope": "115In", "quadrupole_coupling_size_MHz": 185, "highest_NQR_line_MHz": 30.8}, "In2": {"Vzz_1e21_V_per_m2": 9.29, "asymmetry": 0.59, "Vzz_axis": "at 88° to its shortest bond (to Ti)", "isotope": "115In", "quadrupole_coupling_size_MHz": 173, "highest_NQR_line_MHz": 28.1}, "In3": {"Vzz_1e21_V_per_m2": 8.88, "asymmetry": 0.37, "Vzz_axis": "towards a neighbouring In", "isotope": "115In", "quadrupole_coupling_size_MHz": 166, "highest_NQR_line_MHz": 27.3}}}, "structure": {"cell": {"a": 13.798, "b": 3.877, "c": 9.854, "beta": 115.99}, "sites": [["Hf", "4i", 0.0837, 0, 0.7549], ["Ti", "2a", 0, 0, 0], ["Ti", "4i", 0.1702, 0, 0.5065], ["Ti", "4i", 0.2514, 0, 0.2523], ["In", "2d", 0, 0.5, 0.5], ["In", "4i", 0.331, 0, 0.9925], ["In", "4i", 0.4042, 0, 0.7384]], "relaxed_in": "r²SCAN", "starting_structure": "a calculated one from the Alexandria database"}, "ground_state": {"method": "r²SCAN", "program": "dft", "energy_above_hull_meV_per_atom": 43, "magnetic_order": "antiferromagnetic"}, "notes_on_the_results": {"notes": ["By Löwdin's projections, In1's p orbital along the axis of Vzz holds 0.77 electrons, and the two across it 0.93 each on average; In2's p orbital along the axis of Vzz holds 0.74 electrons, and the two across it 0.86 each on average; In3's p orbital along the axis of Vzz holds 0.76 electrons, and the two across it 0.92 each on average. These counts move charge from anions to cations, so they compare only between sites with like neighbours, and to about 0.03 electron. In our tests an imbalance of under 0.2 electron followed the gradient poorly.", "At Hf, Ti1, Ti2 and Ti3, a coarser mesh of k-points may change the gradient by up to a quarter, or by 0.04 × 10²¹ V/m² where it is small.", "Where the asymmetry is near 1, Vzz's sign and axis say little."]}, "run_times": {"this_property": ["r²SCAN single point with electric field gradients, 2 runs (24 atoms, spin-polarised): 7.2 min (216 k-points) and 8.4 min (432 k-points) on 16 vCPUs (Intel Xeon).", "r²SCAN single point (24 atoms, 216 k-points, spin-polarised): 10 min on 16 vCPUs (Intel Xeon).", "Together these used 7.0 vCPU-hours."]}}